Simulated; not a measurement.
{"formula": "BaAg2Zn3", "space_group": "Cmcm", "property": "Bader charges", "method": {"name": "r²SCAN, with Bader's analysis of the density", "program": "our DFT code", "known_error": "In our tests on over 100 crystals, our DFT code's and VASP's mean charges of an element differed by 0.01 e in the median, and by about 0.3 e at most, in perchlorates, where our DFT code's match a calculation with all the electrons."}, "notes": ["A Bader charge is not an oxidation state: in a salt it's usually smaller, and in an alloy it also counts how the atoms share the space.", "Our own script averages the atoms' charges, and gives any maximum of the density on a bond between two like atoms of a non-metal or metalloid to those atoms.", "Electrons between the atoms, as in an electride, count as an atom's unless the density has a maximum there."], "values": {"mean_charges_e": {"Ba": 1.22, "Ag": -0.48, "Zn": -0.09}, "mean_basin_volumes_Å3": {"Ba": 28.2, "Ag": 22.0, "Zn": 18.8}}, "structure": {"cell": {"a": 10.669, "b": 8.41, "c": 5.738}, "sites": [["Ba", "4c", 0, 0.1741, 0.25], ["Ag", "8e", 0.2941, 0, 0], ["Zn", "4c", 0, 0.5857, 0.25], ["Zn", "8g", 0.1841, 0.7759, 0.25]], "relaxed_in": "r²SCAN", "starting_structure": "a calculated one from the Alexandria database"}, "ground_state": {"method": "r²SCAN", "program": "our DFT code", "energy_above_hull_meV_per_atom": 34, "magnetic_order": "none"}, "run_times": {"this_property": ["Our DFT code, r²SCAN single point with Bader charges (12 atoms, 360 k-points): 19 s on 16 vCPUs (AMD EPYC)."]}}